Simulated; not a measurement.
{"material": "amorphous C₃₇Si₃₂N₃₁ at 2.604 g/cm³", "family": "covalent amorphous films", "design": {"base": "Si", "second": "C", "second_percent": 37, "third": "N", "third_percent": 31, "fourth": null, "fourth_percent": 0, "packing": 86}, "nominal_atomic_percent": {"C": 37.0, "N": 31.0, "Si": 32.0}, "method": "One cell of this glass, which learned potentials quenched from the melt and DFT then relaxed. One cell's values scatter about the glass's. Springs hindered gas molecules from forming while it was hot, and where there is Si they also hinder any O from bonding to C or H. The density is an input. So fast a quench leaves far more dangling bonds than a real film has, and the composition may really crystallise or unmix. VASP then calculated the cells in r²SCAN+rVV10 at one k-point, without spin. A cell counts as relaxed if no force is over 0.15 eV/Å. A learned potential proposes how the ions follow a strain or a field, and directions in which it slides are pinned. That can leave one cell's modulus a fifth too high. The moduli are Voigt's averages, an upper bound. Neighbours are counted within 0.4 Å of the sum of their covalent radii but not across four-membered rings, and their means are over the atoms other than hydrogen. The mean bond length averages each kind of bond's median, and leaves out bonds to hydrogen. The formation energy is from the elements' crystals and molecules, whose runs had their own cutoff and k-meshes, with no correction. The electrons' responses are plain r²SCAN's. The spectrum is of independent electrons on a finer mesh, with the empty bands raised by HSE06's shift. The index is at 633 nm, from ε∞ in a finite field, with that spectrum's dispersion. A defect's absorption can pull a cell's index below √ε∞.", "check_against_measurements": {"summary": "Against measurements on deposited films, at their measured densities, this method's mean error, and its root-mean-square error in a change, were: Young's modulus 15% high and 31% (9 cases, and 4 with no value); index 31% high and 76% (10 cases, and 7 with no value); dielectric constant κ 4% low and 23% (13 cases, and 1 with no value). Over amorphous materials of all sorts, they were 1% high and 2% for 50 bond lengths, and 1% high and 13% for 53 coordination numbers. The index did no better than predicting no change. No formation energy or thermal conductivity was compared.", "properties": {"Young's modulus": {"bar": "missed, with an error in a change of 31%, against a bar of 22% and 143% for predicting no change", "least_change_taken_as_resolved": "37%"}, "dielectric constant κ": {"bar": "missed, with an error in a change of 23%, against a bar of 15% and 40% for predicting no change", "least_change_taken_as_resolved": "27%"}, "mean bond length": {"bar": "missed, with an error in a change of 2.7% among films, against a bar of 2% and 22% for predicting no change", "least_change_taken_as_resolved": "4%"}, "mean coordination number": {"bar": "missed, with an error in a change of 13% (15% among films), against a bar of 10% and 69% for predicting no change", "least_change_taken_as_resolved": "17%"}}, "failed": {"refractive index": "an error in a change of 76%, against a bar of 3.5% and 18% for predicting no change"}}, "atoms_in_the_cell": {"C": 38, "N": 32, "Si": 33}, "density_g_per_cm3": 2.604, "youngs_modulus_gpa": 238.629, "mean_coordination": 3.379, "mean_bond_length_angstrom": 1.715, "formation_energy_ev_per_atom": -0.27, "pressure_gpa": -7.827, "bulk_modulus_gpa": 145.599, "shear_modulus_gpa": 97.253, "hse06_gap_between_levels_at_gamma_ev": 0.226, "failures": ["It gave no response to a field. Its gap in r²SCAN is under 0.25 eV, which is too narrow for a finite field."], "structure_from_the_learned_potential": {"cubic_cell_side_angstrom": 10.531, "positions_angstrom": {"C": [[9.211, 0.928, 3.904], [0.571, 6.092, 2.179], [5.909, 4.057, 4.893], [0.992, 4.159, 7.006], [5.402, 5.112, 4.174], [7.964, 1.831, 2.118], [0.287, 0.56, 5.812], [3.363, 3.782, 8.482], [0.711, 10.385, 2.164], [0.647, 2.729, 7.174], [0.562, 1.727, 0.727], [3.908, 3.089, 7.288], [3.943, 5.62, 4.211], [3.464, 4.255, 0.473], [0.324, 1.956, 6.033], [5.791, 6.244, 8.213], [2.961, 5.475, 3.072], [1.954, 1.036, 0.713], [4.631, 6.941, 6.083], [5.722, 9.274, 0.133], [4.0, 3.848, 9.701], [1.535, 6.078, 3.237], [3.061, 1.832, 0.879], [6.859, 8.931, 10.098], [10.375, 0.903, 1.761], [4.593, 1.555, 0.923], [1.043, 4.72, 5.787], [1.674, 10.035, 0.917], [4.783, 9.045, 1.18], [3.584, 6.39, 5.317], [7.838, 1.372, 4.48], [7.043, 1.774, 3.165], [7.922, 8.717, 9.375], [10.388, 0.303, 4.427], [0.829, 10.196, 3.573], [4.723, 7.122, 7.524], [9.223, 1.224, 2.53], [2.844, 3.268, 1.239]], "N": [[6.02, 7.862, 3.699], [0.762, 2.48, 8.52], [4.136, 0.209, 8.542], [3.91, 2.521, 3.893], [0.995, 3.235, 3.199], [4.125, 8.043, 8.185], [8.744, 6.304, 8.1], [8.048, 6.021, 3.072], [6.293, 9.436, 5.917], [5.774, 6.207, 9.482], [3.343, 9.876, 5.884], [7.97, 0.728, 7.474], [9.997, 6.654, 5.313], [1.624, 9.385, 8.169], [5.538, 6.109, 1.539], [8.71, 2.367, 9.671], [9.45, 4.016, 1.41], [0.986, 4.851, 10.219], [0.113, 7.66, 10.063], [7.563, 6.586, 5.861], [6.764, 3.9, 0.337], [3.187, 8.629, 3.156], [6.01, 1.848, 9.064], [5.472, 1.319, 6.132], [2.726, 7.131, 0.654], [7.553, 3.619, 7.147], [8.285, 6.283, 0.427], [10.042, 10.468, 9.278], [9.037, 4.075, 4.728], [5.029, 0.008, 3.696], [9.536, 8.846, 7.076], [1.356, 8.272, 5.574]], "Si": [[2.254, 9.241, 4.475], [3.282, 9.438, 7.684], [8.217, 3.037, 0.703], [4.761, 1.622, 7.762], [3.01, 8.726, 1.375], [7.127, 0.448, 5.981], [9.126, 7.231, 6.661], [8.784, 9.898, 8.253], [3.774, 5.884, 1.354], [7.625, 2.251, 8.332], [0.758, 9.314, 9.743], [4.915, 8.983, 2.95], [8.973, 7.166, 9.644], [1.311, 6.511, 5.141], [1.519, 4.128, 8.766], [5.067, 0.333, 10.033], [2.702, 3.515, 3.066], [5.12, 1.547, 2.893], [7.335, 5.453, 7.375], [6.639, 5.648, 0.283], [10.277, 1.604, 9.607], [9.217, 5.678, 1.824], [0.181, 3.405, 4.721], [5.416, 2.946, 10.374], [4.862, 10.363, 5.375], [0.632, 3.582, 1.387], [8.735, 5.776, 4.615], [0.638, 9.393, 6.69], [6.312, 6.29, 3.052], [4.544, 2.96, 5.56], [7.63, 3.28, 5.299], [1.139, 6.427, 0.388], [6.174, 7.75, 5.402]]}}, "structure_relaxed_by_dft": {"cubic_cell_side_angstrom": 10.531, "positions_angstrom": {"C": [[9.211, 0.942, 3.91], [0.51, 6.16, 2.197], [5.909, 4.072, 4.891], [1.004, 4.196, 7.006], [5.385, 5.141, 4.208], [7.985, 1.861, 2.12], [0.314, 0.61, 5.797], [3.369, 3.721, 8.493], [0.694, 10.383, 2.173], [0.671, 2.761, 7.166], [0.598, 1.727, 0.722], [3.888, 2.995, 7.319], [3.904, 5.642, 4.233], [3.465, 4.219, 0.461], [0.373, 1.993, 6.014], [5.814, 6.285, 8.178], [2.937, 5.455, 3.061], [1.996, 0.998, 0.719], [4.66, 6.903, 6.081], [5.657, 8.769, 0.128], [4.01, 3.832, 9.712], [1.494, 6.096, 3.229], [3.118, 1.767, 0.882], [6.779, 8.963, 10.079], [10.376, 0.907, 1.758], [4.663, 1.497, 0.913], [1.102, 4.749, 5.78], [1.65, 10.021, 0.924], [4.681, 9.093, 1.107], [3.538, 6.455, 5.29], [7.848, 1.408, 4.484], [7.064, 1.801, 3.165], [7.853, 8.745, 9.293], [10.385, 0.327, 4.43], [0.816, 10.2, 3.581], [4.738, 7.108, 7.516], [9.235, 1.226, 2.526], [2.95, 3.196, 1.246]], "N": [[5.989, 7.897, 3.655], [0.754, 2.502, 8.504], [4.21, 0.119, 8.65], [3.932, 2.543, 3.899], [1.006, 3.269, 3.158], [4.016, 7.949, 8.194], [8.791, 6.315, 8.085], [8.008, 6.049, 3.077], [6.316, 9.442, 5.896], [5.722, 6.089, 9.451], [3.369, 9.876, 5.904], [8.028, 0.783, 7.443], [10.025, 6.665, 5.318], [1.614, 9.407, 8.182], [5.495, 6.086, 1.541], [8.74, 2.418, 9.661], [9.447, 4.055, 1.402], [1.058, 4.803, 10.294], [0.078, 7.654, 10.062], [7.592, 6.627, 5.847], [6.741, 3.875, 0.397], [3.17, 8.673, 3.158], [6.108, 2.023, 8.936], [5.493, 1.314, 6.154], [2.682, 7.092, 0.67], [7.617, 3.699, 7.097], [8.231, 6.303, 0.413], [10.036, 10.487, 9.28], [9.065, 4.112, 4.678], [5.022, 0.04, 3.696], [9.537, 8.882, 7.078], [1.359, 8.299, 5.593]], "Si": [[2.257, 9.273, 4.513], [3.282, 9.394, 7.719], [8.22, 3.057, 0.691], [4.823, 1.565, 7.843], [2.909, 8.662, 1.397], [7.152, 0.469, 5.984], [9.149, 7.266, 6.657], [8.744, 9.917, 8.275], [3.748, 5.853, 1.356], [7.678, 2.331, 8.278], [0.727, 9.314, 9.737], [4.883, 9.039, 2.944], [8.896, 7.226, 9.623], [1.346, 6.543, 5.14], [1.539, 4.118, 8.784], [4.891, 10.477, 10.294], [2.73, 3.512, 3.049], [5.141, 1.58, 2.902], [7.368, 5.52, 7.372], [6.597, 5.615, 0.262], [10.286, 1.61, 9.6], [9.168, 5.734, 1.819], [0.195, 3.455, 4.704], [5.479, 2.865, 10.308], [4.882, 10.376, 5.387], [0.598, 3.551, 1.382], [8.747, 5.822, 4.605], [0.629, 9.426, 6.706], [6.279, 6.305, 3.049], [4.555, 2.948, 5.609], [7.646, 3.343, 5.281], [1.086, 6.423, 0.393], [6.174, 7.749, 5.383]]}}, "run_times": ["melt and quenches on learned NEPs in LAMMPS, and an anneal on PET-MAD-S 1.6, 6 runs (97 to 103 atoms): 3,397 to 5,916 s each on 4 vCPUs (AMD EPYC).", "r²SCAN+rVV10 relaxation in VASP, 6 runs (97 to 103 atoms): 253 to 1,750 s each on 16 vCPUs (AMD EPYC, Intel Xeon).", "r²SCAN response to a field in VASP, with no result, 3 runs: 46 to 92 s each on 16 vCPUs (AMD EPYC, Intel Xeon).", "r²SCAN+rVV10 elastic constants in VASP, 6 runs (97 to 103 atoms): 630 to 2,008 s each on 16 vCPUs (AMD EPYC, Intel Xeon).", "HSE06 levels in VASP, 4 runs (97 to 103 atoms): 79 to 771 s each on 16 vCPUs (AMD EPYC, Intel Xeon).", "r²SCAN optical spectrum in VASP, 4 runs (97 to 103 atoms): 459 to 1,199 s each on 16 vCPUs (AMD EPYC).", "r²SCAN response to a field in VASP (103 atoms): 1,562 s on 16 vCPUs (Intel Xeon).", "a step, with no result: 12,574 s on 16 vCPUs (AMD EPYC).", "r²SCAN+rVV10 force constants in VASP (103 atoms): 668 s on 16 vCPUs (AMD EPYC)."]}